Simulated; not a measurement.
{"formula": "ZnSe", "space_group": "F-43m", "property": "a dopant's or impurity's charge states, levels and formation energy", "of": {"defect": "interstitial C"}, "series": ["Guests between the atoms in ZnSe (F-43m)", "C between the atoms in different crystals"], "results": {"r²SCAN": {"method": {"name": "r²SCAN supercell at one k-point, searched from several starting structures in PBEsol, corrected for its size, and set against HSE06's band edges, with the energies of the states that are stable or nearly so from a larger supercell of 128 atoms", "program": "VASP 6.6.1 for the supercells and the alignment of the band edges, and our DFT code for the host's permittivities, gap in HSE06 and competing phases, with our own scripts for the search, the relaxations and the size correction", "known_error": "As it's run here, against 10 measured levels of interstitials (all in Si or Ge), this method was 0.08 eV off on average, or 7% of the gap (18% at worst), where guessing mid-gap is 27% off. Any that it didn't find in the gap (2) count as at its edge. That passed our mark. The tests of the method as it's run here weren't blind: the calculation, and our rules for which values count, were refined after results on those cases had been seen, though nothing was fitted to them. Formation energies were checked only for 8 interstitial 3d metals in Si, and were 0.43 eV (16%) from measured ones on average, and mostly too low.", "formation_energies": "They are VASP's, all raised by 0.02 eV, which is our DFT code's difference from it on single points at a charge of 0, each with its own elements. That is because VASP's PAW files here are lighter."}, "values": {"host_band_gap_in_HSE06_eV": 2.42, "stable_charges": [2, 1, 0, -1], "transition_levels": [{"charges": "+2/+1", "above_valence_band_eV": 0.31, "below_conduction_band_eV": 2.11}, {"charges": "+1/0", "above_valence_band_eV": 0.94, "below_conduction_band_eV": 1.48}, {"charges": "0/-1", "above_valence_band_eV": 1.93, "below_conduction_band_eV": 0.49}], "formation_energy_with_fermi_level_at_valence_band_top_eV": {"+4": 4.67, "+3": 4.41, "+2": 4.25, "+1": 4.57, "0": 5.51, "-1": 7.44, "-2": 9.93}, "formation_energy_with_fermi_level_in_mid_gap_eV": 5.51, "growth_for_these_energies": {"favours_the_defect": "most", "chemical_potentials_from_elements_at_0_K_eV": {"C": 0.0}, "in_equilibrium_with": ["elemental C"]}, "unpaired_electrons": {"+2": 0, "+1": 1, "0": null, "-1": 1}}, "bader_charges": {"method": "Bader's partition of r²SCAN's density in our DFT code, on VASP's structures and spins, in units of e. They are usually much smaller than formal charges.", "by_the_cell's_charge": {"+2": {"guest": -0.63, "nearest_neighbours": [{"element": "Zn", "count": 1, "mean_charge": 0.88, "in_the_perfect_crystal": 0.84}, {"element": "Se", "count": 2, "mean_charge": -0.16, "in_the_perfect_crystal": -0.84}]}, "+1": {"guest": -0.75, "nearest_neighbours": [{"element": "Zn", "count": 2, "mean_charge": 0.89, "in_the_perfect_crystal": 0.84}, {"element": "Se", "count": 1, "mean_charge": 0.12, "in_the_perfect_crystal": -0.84}]}, "0": {"guest": -0.84, "nearest_neighbours": [{"element": "Zn", "count": 2, "mean_charge": 0.89, "in_the_perfect_crystal": 0.84}, {"element": "Se", "count": 1, "mean_charge": -0.17, "in_the_perfect_crystal": -0.84}]}, "−1": {"guest": -0.93, "nearest_neighbours": [{"element": "Zn", "count": 2, "mean_charge": 0.84, "in_the_perfect_crystal": 0.84}, {"element": "Se", "count": 1, "mean_charge": -0.38, "in_the_perfect_crystal": -0.84}]}}}, "second_code": {"method": "Our DFT code repeated the stable states in r²SCAN as single points on VASP's structures and spins, with its own PAW files and its own energies of the elements. It then searched each for a lower electronic state, with the spin free and the atoms held. The structures, the band edges, any change in a larger supercell and any hydrogen-like estimate are taken from the first calculation, so those aren't checked.", "levels_above_valence_band": {"(+2/+1)": {"VASP_eV": 0.31, "dft_eV": 0.34, "difference_as_percent_of_the_gap": 1.0}, "(+1/0)": {"VASP_eV": 0.94, "dft_eV": 0.96, "difference_as_percent_of_the_gap": 0.6}, "(0/−1)": {"VASP_eV": 1.93, "dft_eV": 1.91, "difference_as_percent_of_the_gap": -0.7}}, "formation_energy_from_the_elements_in_mid_gap": {"VASP_eV": 5.49, "dft_eV": 5.51, "difference_as_percent": 0.4}, "search_by_charge": {"+2": "It found no state more than 0.05 eV lower.", "+1": "It found no state more than 0.05 eV lower.", "0": "It found no state more than 0.05 eV lower.", "−1": "It found no state more than 0.05 eV lower."}}, "g0w0": {"method": "Our DFT code ran G₀W₀ from r²SCAN, without spin–orbit coupling, on the host's own cell, with a k-mesh of 4×4×4, and on the defect's closed shells, with the supercell's 54 sites and one k-point. A closed shell's quasiparticle gives the level with the atoms held, and our own code corrects that for the cell's size, taking its charge as a point. VASP's energy of the relaxation that follows is added where an electron leaves, and subtracted where one arrives. A level that takes several electrons at once is the mean of its steps. These levels weren't converged in the cell's size or checked against measurements, and a d or f level can depend strongly on the functional from which G₀W₀ starts.", "host's_gap_eV": 2.77, "levels": {"(+2/+1)": {"r²SCAN's_level_as_percent_of_HSE06's_gap": 13, "G₀W₀'s_level_above_its_valence_band_eV": 0.64, "as_percent_of_its_gap": 23, "steps": [{"from_charge": 2, "to_charge": 1, "G₀W₀'s_level_with_the_atoms_held_eV": 1.12, "r²SCAN's_relaxation_energy_eV": 0.51, "change_in_a_larger_supercell_eV": 0.02}]}}}}, "HSE06": {"method": {"name": "HSE06 supercell at one k-point, with the atoms relaxed from where r²SCAN left them after a search in PBEsol, and corrected for its size, with r²SCAN's changes of energy in a larger supercell of 128 atoms", "program": "Our DFT code, after the semilocal runs in VASP 6.6.1, with our own scripts for the search, the relaxations and the size correction", "known_error": "As it's run here, against 9 measured levels of interstitials (all in Si or Ge), this method was 0.13 eV off on average, or 12% of the gap (28% at worst), where guessing mid-gap is 26% off. Any that it didn't find in the gap (2) count as at its edge. That missed our pass mark, since it lacked over a fifth of the levels. It gave no value for 1 more. The tests of the method as it's run here weren't blind: the calculation, and our rules for which values count, were refined after results on those cases had been seen, though nothing was fitted to them."}, "values": {"host_band_gap_eV": 2.42, "stable_charges": [3, 2, 1, 0, -1], "transition_levels": [{"charges": "+3/+2", "above_valence_band_eV": 0.01, "below_conduction_band_eV": 2.41}, {"charges": "+2/+1", "above_valence_band_eV": 0.46, "below_conduction_band_eV": 1.96}, {"charges": "+1/0", "above_valence_band_eV": 0.98, "below_conduction_band_eV": 1.44}, {"charges": "0/-1", "above_valence_band_eV": 1.93, "below_conduction_band_eV": 0.49}]}}, "DD-RSH-CAM": {"method": {"name": "DD-RSH-CAM supercell at one k-point, with the atoms relaxed from where r²SCAN left them after a search in PBEsol, and corrected for its size, with r²SCAN's changes of energy in a larger supercell of 128 atoms", "program": "Our DFT code, after the semilocal runs in VASP 6.6.1, with our own scripts for the search, the relaxations and the size correction", "known_error": "As it's run here, against 9 measured levels of interstitials (all in Si or Ge), this method was 0.23 eV off on average, or 20% of the gap (54% at worst), and mostly too high, where guessing mid-gap is 26% off. Any that it didn't find in the gap (2) count as at its edge. That missed our pass mark, since it lacked over a fifth of the levels. It gave no value for 1 more. The tests of the method as it's run here weren't blind: the calculation, and our rules for which values count, were refined after results on those cases had been seen, though nothing was fitted to them."}, "values": {"host_band_gap_eV": 3.08, "stable_charges": [3, 2, 1, 0, -1, -2], "transition_levels": [{"charges": "+3/+2", "above_valence_band_eV": 0.32, "below_conduction_band_eV": 2.76}, {"charges": "+2/+1", "above_valence_band_eV": 0.75, "below_conduction_band_eV": 2.33}, {"charges": "+1/0", "above_valence_band_eV": 1.26, "below_conduction_band_eV": 1.82}, {"charges": "0/-1", "above_valence_band_eV": 2.36, "below_conduction_band_eV": 0.72}, {"charges": "-1/-2", "above_valence_band_eV": 2.75, "below_conduction_band_eV": 0.33}], "capture_of_a_carrier": {"charge_before": 1, "captures": "electron", "zero_phonon_line_eV": 1.82, "relaxation_energy_eV": 0.61, "mean_phonon_energy_meV": 49, "huang_rhys_factor": null, "classical_barrier_to_nonradiative_capture_eV": 0.59, "emission_peak_if_radiative_eV": 1.21, "emission_width_at_300_K_eV": 0.47}}}}, "formation_energy_from_the_elements_in_mid_gap": {"about": "The guest comes from its element at 0 K, and any atom that it replaces returns to its own, so no compound limits their chemical potentials. The Fermi level is in the middle of HSE06's gap, and each method has its own lowest charge there. The elements have r²SCAN's structures and magnetic orders in each method, but for weak moments and moves worth under 0.05 eV, and any change that r²SCAN found in a larger supercell is added in each. Unless it's noted otherwise, the r²SCAN and rev-vdW-DF2 values are VASP's, shifted by our DFT code's difference from it on single points in r²SCAN. The HSE06 value comes from the same code and supercells as its levels, with no dispersion forces. The rev-vdW-DF2 value comes from single points in VASP on r²SCAN's structures and spins, at each charge within 0.5 eV of the lowest in r²SCAN. HSE06's and rev-vdW-DF2's formation energies haven't been checked against measurements.", "r²SCAN": {"program": "VASP, shifted towards our DFT code", "charge": 0, "energy_eV": 5.51}, "HSE06": {"program": "our DFT code", "charge": 0, "energy_eV": 5.83, "by_charge_with_fermi_level_at_valence_band_top_eV": {"+3": 4.38, "+2": 4.39, "+1": 4.85, "0": 5.83, "−1": 7.76}}, "rev-vdW-DF2": {"program": "VASP, shifted towards our DFT code", "charge": 0, "energy_eV": 5.52}, "agreement": {"on_the_sign": "they agree", "spread_eV": 0.32, "spread_as_percent_of_the_mean_size": 6}}, "explaining_quantities": {"about": "These are for the first supercell, and the charges that came out stable, except those whose energy is only an estimate. Each functional relaxes from the last one's structure, and stops once it's predicted to gain under 8 meV more (16 in r²SCAN, after its first step), so distances may be a few hundredths of an Å off its own minimum, or still the last one's. One k-point can split bonds that should be equal, by as much as 6% for a soft centre in a narrow gap, and so a splitting of that size doesn't show a real distortion. A guest's move off its site may be false too. Orbitals are Kohn–Sham ones at the supercell's one k-point, which misses the band edges, and count from that functional's own valence-band top with no correction for the cell's charge, so they aren't transition levels. The nearest atoms needn't all be bonded.", "host_band_edges_on_r²SCAN's_structure_with_the_mean_potentials_aligned": {"r²SCAN": {"valence_band_top_eV": 0.0, "conduction_band_bottom_eV": 1.87}, "HSE06": {"valence_band_top_eV": -0.34, "conduction_band_bottom_eV": 2.08}}, "host_static_permittivity_in_r²SCAN_principal_values": [9.5, 9.5, 9.5], "r²SCAN": {"moments_and_shares": "within VASP's atomic spheres", "by_charge": {"+2": {"no_atom_moved_in_this_functional": true, "nearest_atoms_Å": {"Se": [1.88, 1.88, 3.45], "Zn": [1.9]}, "largest_move_of_a_host_atom_Å": 1.01, "the_cell's_moment_μB": 0, "highest_filled_orbital": {"eV": -0.23, "percent_on_the_guest": 2}, "lowest_empty_orbital": {"eV": 0.89, "percent_on_the_guest": 41}}, "+1": {"nearest_atoms_Å": {"Se": [1.76], "Zn": [2.01, 2.05, 3.48]}, "largest_move_of_a_host_atom_Å": 1.0, "the_cell's_moment_μB": 1, "moment_on_the_guest_μB": 0.17, "highest_filled_orbital": {"eV": 0.12, "percent_on_the_guest": 20}, "lowest_empty_orbital": {"eV": 1.01, "percent_on_the_guest": 20}}, "0": {"is_settled": false, "no_atom_moved_in_this_functional": true, "nearest_atoms_Å": {"Se": [1.83], "Zn": [1.95, 2.0, 3.38]}, "largest_move_of_a_host_atom_Å": 0.9, "the_cell's_moment_μB": 2, "moment_on_the_guest_μB": 0.61, "highest_filled_orbital": {"eV": 0.79, "percent_on_the_guest": 43}, "lowest_empty_orbital": {"eV": 1.52, "percent_on_the_guest": 20}}, "-1": {"nearest_atoms_Å": {"Se": [1.9], "Zn": [1.91, 1.93, 3.14]}, "largest_move_of_a_host_atom_Å": 1.11, "the_cell's_moment_μB": 1, "moment_on_the_guest_μB": 0.4, "highest_filled_orbital": {"eV": 1.39, "percent_on_the_guest": 44}, "lowest_empty_orbital": {"eV": 2.98, "percent_on_the_guest": 2}}}}, "HSE06": {"moments_and_shares": "Hirshfeld's and Voronoi's, in our DFT code", "by_charge": {"+3": {"nearest_atoms_Å": {"Se": [1.89, 1.89, 1.89], "Zn": [2.83]}, "largest_move_of_a_host_atom_Å": 0.46, "the_cell's_moment_μB": 1, "moment_on_the_guest_μB": 0.53, "highest_filled_orbital": {"eV": 0.45, "percent_on_the_guest": 30}, "lowest_empty_orbital": {"eV": 2.41, "percent_on_the_guest": 35}}, "+2": {"nearest_atoms_Å": {"Se": [1.86, 1.86, 3.44], "Zn": [1.92]}, "largest_move_of_a_host_atom_Å": 1.01, "the_cell's_moment_μB": 0, "highest_filled_orbital": {"eV": -0.26, "percent_on_the_guest": 6}, "lowest_empty_orbital": {"eV": 1.51, "percent_on_the_guest": 46}}, "+1": {"nearest_atoms_Å": {"Se": [1.74], "Zn": [2.02, 2.06, 3.5]}, "largest_move_of_a_host_atom_Å": 0.99, "the_cell's_moment_μB": 1, "moment_on_the_guest_μB": 0.23, "highest_filled_orbital": {"eV": 0.04, "percent_on_the_guest": 21}, "lowest_empty_orbital": {"eV": 1.63, "percent_on_the_guest": 21}}, "0": {"nearest_atoms_Å": {"Se": [1.81], "Zn": [1.96, 2.02, 3.39]}, "largest_move_of_a_host_atom_Å": 0.89, "the_cell's_moment_μB": 2, "moment_on_the_guest_μB": 0.9, "highest_filled_orbital": {"eV": 0.75, "percent_on_the_guest": 47}, "lowest_empty_orbital": {"eV": 2.21, "percent_on_the_guest": 24}}, "-1": {"nearest_atoms_Å": {"Se": [1.89], "Zn": [1.91, 1.94, 3.14]}, "largest_move_of_a_host_atom_Å": 1.12, "the_cell's_moment_μB": 1, "moment_on_the_guest_μB": 0.62, "highest_filled_orbital": {"eV": 1.41, "percent_on_the_guest": 50}, "lowest_empty_orbital": {"eV": 3.59, "percent_on_the_guest": 3}}}}, "DD-RSH-CAM": {"moments_and_shares": "Hirshfeld's and Voronoi's, in our DFT code", "by_charge": {"+3": {"nearest_atoms_Å": {"Se": [1.89, 1.89, 1.89], "Zn": [2.83]}, "largest_move_of_a_host_atom_Å": 0.45, "the_cell's_moment_μB": 1, "moment_on_the_guest_μB": 0.55, "highest_filled_orbital": {"eV": 0.42, "percent_on_the_guest": 28}, "lowest_empty_orbital": {"eV": 2.77, "percent_on_the_guest": 11}}, "+2": {"nearest_atoms_Å": {"Se": [1.84, 1.85, 3.44], "Zn": [1.95]}, "largest_move_of_a_host_atom_Å": 1.08, "the_cell's_moment_μB": 0, "highest_filled_orbital": {"eV": -0.26, "percent_on_the_guest": 12}, "lowest_empty_orbital": {"eV": 2.04, "percent_on_the_guest": 46}}, "+1": {"nearest_atoms_Å": {"Se": [1.73, 3.5], "Zn": [2.06, 2.09]}, "largest_move_of_a_host_atom_Å": 0.98, "the_cell's_moment_μB": 1, "moment_on_the_guest_μB": 0.25, "highest_filled_orbital": {"eV": 0.15, "percent_on_the_guest": 22}, "lowest_empty_orbital": {"eV": 2.29, "percent_on_the_guest": 23}}, "0": {"nearest_atoms_Å": {"Se": [1.8], "Zn": [1.99, 2.06, 3.38]}, "largest_move_of_a_host_atom_Å": 0.87, "the_cell's_moment_μB": 2, "moment_on_the_guest_μB": 0.96, "highest_filled_orbital": {"eV": 0.8, "percent_on_the_guest": 46}, "lowest_empty_orbital": {"eV": 2.91, "percent_on_the_guest": 26}}, "-1": {"nearest_atoms_Å": {"Se": [1.89], "Zn": [1.92, 1.94, 3.13]}, "largest_move_of_a_host_atom_Å": 1.12, "the_cell's_moment_μB": 1, "moment_on_the_guest_μB": 0.64, "highest_filled_orbital": {"eV": 1.55, "percent_on_the_guest": 25}, "lowest_empty_orbital": {"eV": 4.24, "percent_on_the_guest": 3}}, "-2": {"nearest_atoms_Å": {"Se": [1.93], "Zn": [1.95, 1.97, 1.98]}, "largest_move_of_a_host_atom_Å": 1.66, "the_cell's_moment_μB": 0, "highest_filled_orbital": {"eV": 1.39, "percent_on_the_guest": 21}, "lowest_empty_orbital": {"eV": 4.21, "percent_on_the_guest": 1}}}}}, "structure": {"host": {"relaxed_in": "r²SCAN", "relaxed_by": "our DFT code", "cell": {"a": 5.667}, "sites": [["Zn", "4a", 0, 0, 0], ["Se", "4c", 0.25, 0.25, 0.25]], "starting_structure": "a measured one from the Crystallography Open Database"}, "defect_in_r²SCAN": {"supercell_vectors_Å": [[-8.5, 0.0, 8.5], [0.0, 8.5, 8.5], [-8.5, 8.5, 0.0]], "the_16_nearest_atoms_from_the_guest_by_charge_Å": {"+2": [["Se", -1.2, 0.81, -1.2], ["Se", 1.2, 0.83, 1.19], ["Zn", 0.0, -1.9, 0.0], ["Se", 1.56, -2.64, -1.57], ["Se", -1.57, -2.65, 1.56], ["Zn", -0.21, 2.14, 2.91], ["Zn", 2.91, 2.14, -0.21], ["Zn", -2.92, 2.13, 0.2], ["Zn", 0.2, 2.13, -2.92], ["Zn", 2.76, -0.89, 2.75], ["Zn", -2.79, -0.9, -2.79], ["Zn", -2.83, -0.92, 2.82], ["Zn", 2.82, -0.91, -2.84], ["Se", -1.46, 3.56, 1.45], ["Se", 1.46, 3.56, -1.47], ["Se", -1.43, 0.51, 4.21]], "+1": [["Se", 1.74, 0.26, 0.11], ["Zn", -0.75, -1.29, -1.35], ["Zn", -0.84, 1.35, 1.29], ["Zn", 2.54, -1.69, 1.69], ["Se", -2.09, -2.8, 0.01], ["Se", -2.12, -0.02, 2.8], ["Se", -2.06, 0.09, -2.87], ["Se", -2.09, 2.88, -0.1], ["Zn", 2.58, 1.83, -1.83], ["Se", 0.69, 2.8, 2.71], ["Se", 0.72, -2.71, -2.8], ["Se", 0.75, -2.8, 2.79], ["Zn", -3.56, -1.41, 1.39], ["Zn", -3.55, 1.49, -1.5], ["Se", 0.75, 2.9, -2.9], ["Zn", -0.65, -4.23, 1.35]], "0, not settled": [["Se", 1.78, -0.17, -0.37], ["Zn", -0.62, 1.36, 1.25], ["Zn", -0.69, -1.28, -1.38], ["Zn", 2.62, -1.55, 1.47], ["Se", -1.95, 0.01, 2.77], ["Se", -1.97, -2.83, -0.04], ["Se", -1.91, 2.9, -0.13], ["Se", -1.93, 0.09, -2.96], ["Zn", 2.63, 1.68, -1.73], ["Zn", -3.37, -1.39, 1.36], ["Se", 0.87, 2.8, 2.67], ["Zn", -3.34, 1.5, -1.53], ["Se", 0.95, -2.77, 2.72], ["Se", 0.86, -2.72, -2.85], ["Se", 0.95, 2.9, -2.94], ["Zn", -0.48, -1.35, 4.15]], "-1": [["Se", 1.76, -0.25, -0.66], ["Zn", -0.48, 1.38, 1.23], ["Zn", -0.92, -1.16, -1.24], ["Zn", 2.5, -1.37, 1.31], ["Se", -2.0, 0.08, 2.7], ["Se", -1.93, 2.9, -0.13], ["Zn", 2.56, 1.71, -1.67], ["Se", -2.14, -2.85, -0.04], ["Se", -2.04, 0.12, -3.0], ["Se", 0.88, -2.67, 2.64], ["Zn", -3.46, -1.34, 1.37], ["Se", 0.72, -2.68, -2.85], ["Se", 0.82, 2.9, 2.69], ["Zn", -3.4, 1.56, -1.55], ["Se", 0.9, 2.95, -2.96], ["Zn", -0.56, -1.29, 4.09]]}}}, "notes": {"on all the methods": ["Charges from +4 to −2 were calculated, in a supercell of 54 atoms whose images lie 12.0 Å apart. There, at one mean-value k-point, away from Γ, VASP relaxed 148 defect structures with PBEsol, and then, with r²SCAN, the best at each charge that the defect held. A relaxation stops, often at its first step in the second functional, once it is predicted to gain under 4 meV more in the first or 8 meV in the second (16 after its first step), and that gain is counted. One that runs out of steps may have up to 50 meV left. The size correction (after Kumagai and Oba) uses a static permittivity of 9.5. Of the structures in PBEsol, 84 began from random places, at charges of +4, +3, +2, +1, 0, −1 and −2, and 14 of these came to no usable end. Where PBEsol left other forms near the best there, the lowest few were relaxed in r²SCAN too. Last, 14 in PBEsol began from the best structure of a nearby charge. That stage, with its finds carried to nearby charges, lowered the first supercell's own state by 0.15 eV at −1 and 0.22 eV at −2. Since the first supercell's size can decide between close structures, three more of them, at a charge of −1, were relaxed in r²SCAN in a larger one too. For the charge −1 such a structure lies 0.12 eV (5% of HSE06's gap) below the earlier choice there, and about level with it in the first supercell. It takes that one's place in both cells. A structure that was replaced didn't go on to the hybrids, in which it could be the lower.", "Only its likeliest places and some random ones were calculated, so a lower one may have been missed.", "A guest that takes a host atom's site, and leaves that atom between the others, can count as this defect too, but the search often misses such forms. The values aren't compared with those of the two as separate defects, which may cost less.", "Only the nearest neighbours are listed, so longer bonds may be left out.", "Every value leaves out spin–orbit coupling, which in r²SCAN narrows the host's gap by 0.12 eV (7%).", "The host was relaxed with its symmetry kept. On a coarser k-mesh that both codes took, VASP's gap with the supercell's PAW files differs from our DFT code's in HSE06 by −0.020 eV (−0.8%), and in DD-RSH-CAM by −0.033 eV (−1.1%).", "DD-RSH-CAM's share of exact exchange comes from the electronic permittivity in r²SCAN, and wasn't made self-consistent. Fitted to the screening in the random-phase approximation on r²SCAN's bands, its inverse range is 1.23 Å⁻¹.", "The search can still miss a lower structure. In 91 settled defects of a random sample, twelve further random starting structures at each charge that they held lowered the least energy at some Fermi level by over 0.1 eV in 11, in r²SCAN's first supercell. The median of those falls was 0.4 eV (17% of the gap), and the largest 1.9 eV. Counting unstable charges too, 27 of 424 states fell by over 0.1 eV. This record's values include no such further random structures.", "At a charge of −1 and −2, the stage with random starts replaced the search's earlier state, for a gain of under 0.5 eV. That earlier state may not have gone on to any larger supercell or hybrid, where it could be the lower. ", "To scale any error here, 0.1 eV is 4.1% of this crystal's gap in HSE06. The tests and other runs of ours that the methods' notes cite mostly used earlier builds of the programs."], "on r²SCAN": ["Aligned by the mean electrostatic potential, HSE06's valence-band top lies 0.34 eV below r²SCAN's, and its conduction-band bottom 0.21 eV above r²SCAN's, whose gap is 1.87 eV with the supercell's settings. Unless it is said below, a deep level stays put while those edges move, so its depth changes by that edge's shift.", "With r²SCAN, VASP also relaxed the states that are stable or nearly so in a larger supercell, of 128 atoms whose images lie 16.0 Å apart, and corrected them likewise. That changed their energies by −0.10 eV at +3, −0.06 eV at +2, −0.04 eV at +1, −0.05 eV at 0, −0.10 eV at −1 and +0.10 eV at −2. The results include those changes, while the structures and the relaxation that follows a capture are the first cell's. Any other charge takes the change of the nearest one that was repeated, or of that one's earlier structure where the larger cell chose another. Counting from the valence-band top, and with the structures that the larger cell chose, the first cell alone gave (+2/+1) at 0.30 eV; (+1/0) at 0.96 eV; (0/−1) at 1.98 eV; (−1/−2) at 2.29 eV.", "At a charge of +2, it has 2 Se at 1.88 Å and 1 Zn at 1.90 Å, and one Zn atom has moved 1.0 Å away from it. At a charge of +1, with one unpaired electron and 64% of the atoms' spin on one Se and one C, it has 1 Se at 1.76 Å and 2 Zn at 2.01 to 2.05 Å, and one Se atom has moved 1.0 Å away from it. At a charge of 0, with two unpaired electrons and 69% of the atoms' spin on one C and one Se, it has 1 Se at 1.83 Å and 2 Zn at 1.95 to 2.00 Å, and one Se atom has moved 0.9 Å away from it. At a charge of −1, with one unpaired electron and 74% of the atoms' spin on one C, it has 1 Se at 1.90 Å and 2 Zn at 1.91 to 1.93 Å, and one Se atom has moved 1.1 Å away from it.", "At a charge of −2 it or the atoms near it can rearrange, but the best such structure that was found misses being stable by 0.07 eV where it comes nearest: it has 3 Zn at 1.94 to 1.97 Å and 1 Se at 1.95 Å, and one Se atom has moved 1.6 Å away from it.", "The atoms then move, by 4.9 amu^½ Å in mass-weighted distance, and give 0.48 eV to phonons, so the emission peaks at 1.00 eV. Of that relaxation, 0.10 eV is the correction for the cell's size, mostly for the ions' polarisation beyond it. The motion and its forces are only those within the cell. By the forces that set off that motion, the phonons' mean energy is 39 meV. That makes the band 0.32 eV wide at half its height in the cold, and 0.40 eV at 300 K. The two states' parabolas cross 0.52 eV up, which is the classical barrier to capture without light. Any error in HSE06's gap passes into these energies. Stiff modes rule the phonons' mean energy, and far softer ones the atoms' motion, so that Huang–Rhys factor can't be trusted. In our tests of an earlier version of this method in GaN, emission peaks were 0.15 to 0.9 eV too low, or 4 to 26% of its gap.", "The spin isn't settled, since in the first supercell, with no unpaired electrons the charge of 0 lies only about 0.09 eV higher than with two.", "At a charge of +4 and +3, where it isn't stable, the last carriers may be the band's own, which only so small a cell holds near the defect. The size correction reaches 2.8 eV in the first supercell, so the energy at a charge of +4 is less sure. The level (+2/+1) lies inside r²SCAN's own valence band, and would leave the gap if it moved with that edge to HSE06's. HSE06 often makes so wide a gap too narrow, by a few tenths of an eV or, in the widest, by over 2 eV, so levels may lie further from one edge or both than is given, and one just inside the true gap may be missed. The edges' error also passes into the formation energies of charged states, and of those with a shallow or localised carrier.", "The chemical potentials rest on energies at 0 K in r²SCAN, by our DFT code, of the elements, the host and any competing phases, each relaxed within its symmetry and searched for lower magnetic states in small cells. Those phases were picked from lists of known and predicted crystals by earlier calculations and learned potentials' estimates, so one may have been missed. Unmeasured cells that seem to be only the host with a little of the guest weren't counted."], "on HSE06": ["Our DFT code then relaxed the perfect cell and eight of the defect's structures in HSE06, on the same lattice. The perfect cell's atoms hardly moved. The valence-band top is the perfect cell's highest level, moved by HSE06's step from its k-point to the true top, and the gap of 2.4 eV is HSE06's by our DFT code.", "At each structure's end our DFT code searched for a lower electronic state, with the net spin free. The atoms were held in that search, so it can miss a state that is lower only once they have moved. For the states that count it found none more than 0.03 eV lower.", "With r²SCAN, VASP also relaxed the states that are stable or nearly so in a larger supercell, of 128 atoms whose images lie 16.0 Å apart, and corrected them likewise. That changed their energies by −0.10 eV at +3, −0.06 eV at +2, −0.04 eV at +1, −0.05 eV at 0, −0.10 eV at −1 and +0.10 eV at −2. HSE06 wasn't run in that cell, and its energies at those charges are given the same changes. Any other charge takes the change of the nearest one that was repeated, or of that one's earlier structure where the larger cell chose another.", "Counting from the valence-band top, the study from r²SCAN's energies, in the same gap, has (+2/+1) at 0.31 eV; (+1/0) at 0.94 eV; (0/−1) at 1.93 eV.", "At a charge of +2, it has 2 Se at 1.86 Å and 1 Zn at 1.92 Å, and one Zn atom has moved 1.0 Å away from it. At a charge of +3, with one unpaired electron and 53% of the atoms' spin on one C, it has 3 Se at 1.89 Å. At a charge of +1, with one unpaired electron and 67% of the atoms' spin on one Se and one C, it has 1 Se at 1.74 Å and 2 Zn at 2.02 to 2.06 Å, and one Se atom has moved 1.0 Å away from it. At a charge of 0, with two unpaired electrons and 69% of the atoms' spin on one C and one Se, it has 1 Se at 1.81 Å and 2 Zn at 1.96 to 2.02 Å, and one Se atom has moved 0.9 Å away from it. At a charge of −1, with one unpaired electron and 62% of the atoms' spin on one C, it has 1 Se at 1.89 Å and 2 Zn at 1.92 Å, and one Se atom has moved 1.1 Å away from it.", "At a charge of −2 it can rearrange, but the best such structure that was found misses being stable by 0.01 eV where it comes nearest: it has 3 Zn at 1.94 to 1.97 Å and 1 Se at 1.94 Å, and one Se atom has moved 1.7 Å away from it.", "The defect's own relaxation in HSE06 gained 0.01 eV at +4, 0.01 eV at +3, 0.02 eV at +2, 0.02 eV at +1, 0.02 eV at 0, 0.01 eV at −1 and 0.01 eV at −2.", "The atoms then move, by 4.5 amu^½ Å in mass-weighted distance, and give 0.51 eV to phonons, so the emission peaks at 0.93 eV. Of that relaxation, 0.11 eV is the correction for the cell's size, mostly for the ions' polarisation beyond it. The motion and its forces are only those within the cell. By the forces that set off that motion, the phonons' mean energy is 40 meV, and so the Huang–Rhys factor is 13. That makes the band 0.34 eV wide at half its height in the cold, and 0.42 eV at 300 K. The two states' parabolas cross 0.42 eV up, which is the classical barrier to capture without light. Any error in HSE06's gap passes into these energies. Stiff modes rule the phonons' mean energy, so the Huang–Rhys factor is a lower bound. This hybrid's light, as it's calculated here, wasn't checked against measurement.", "That near the valence-band top, and at so high a charge, (+3/+2) may not lie in the gap at all, given the error of the correction for the cell's size.", "HSE06 often makes so wide a gap too narrow, by a few tenths of an eV or, in the widest, by over 2 eV, so levels may lie further from one edge or both than is given, and one just inside the true gap may be missed.", "The search can miss holes that are trapped on separate anions, and the hybrid was given a further start for them only where its notes say so, on one choice of atoms. So a state with several holes may lie lower than any here, by some tenths of an eV or more, which would move or add levels on the valence band's side."], "on DD-RSH-CAM": ["Our DFT code then relaxed the perfect cell and eight of the defect's structures in DD-RSH-CAM, on the same lattice. The perfect cell's atoms hardly moved. The valence-band top is the perfect cell's highest level, moved by DD-RSH-CAM's step from its k-point to the true top, and the gap of 3.1 eV is DD-RSH-CAM's by our DFT code. DD-RSH-CAM's share of exact exchange falls from 100% at short range to 16% at long range, which is the inverse of the crystal's electronic permittivity, and is half way between at 0.4 Å.", "At each structure's end our DFT code searched for a lower electronic state, with the net spin free. The atoms were held in that search, so it can miss a state that is lower only once they have moved. For the states that count it found none more than 0.03 eV lower.", "With r²SCAN, VASP also relaxed the states that are stable or nearly so in a larger supercell, of 128 atoms whose images lie 16.0 Å apart, and corrected them likewise. That changed their energies by −0.10 eV at +3, −0.06 eV at +2, −0.04 eV at +1, −0.05 eV at 0, −0.10 eV at −1 and +0.10 eV at −2. DD-RSH-CAM wasn't run in that cell, and its energies at those charges are given the same changes. Any other charge takes the change of the nearest one that was repeated, or of that one's earlier structure where the larger cell chose another.", "As the Fermi level rises through the gap, the defect's charge goes from +3 to +2, then +1, then 0, then −1, then −2. (+3/+2) lies 0.32 eV above the valence-band top and 2.76 eV below the conduction-band bottom. (+2/+1) lies 0.75 eV above the valence-band top and 2.33 eV below the conduction-band bottom. (+1/0) lies 1.26 eV above the valence-band top and 1.82 eV below the conduction-band bottom. (0/−1) lies 2.36 eV above the valence-band top and 0.72 eV below the conduction-band bottom. (−1/−2) lies 2.75 eV above the valence-band top and 0.33 eV below the conduction-band bottom.", "Counting from the valence-band top, the study from r²SCAN's energies, in HSE06's gap of 2.4 eV, has (+2/+1) at 0.31 eV; (+1/0) at 0.94 eV; (0/−1) at 1.93 eV.", "At a charge of +2, it has 2 Se at 1.84 Å and 1 Zn at 1.95 Å, and one Zn atom has moved 1.1 Å away from it. At a charge of +3, with one unpaired electron and 55% of the atoms' spin on one C, it has 3 Se at 1.89 Å. At a charge of +1, with one unpaired electron and 69% of the atoms' spin on one Se and one C, it has 1 Se at 1.73 Å and 2 Zn at 2.06 to 2.09 Å, and one Se atom has moved 1.0 Å away from it. At a charge of 0, with two unpaired electrons and 71% of the atoms' spin on one C and one Se, it has 1 Se at 1.80 Å and 2 Zn at 1.99 to 2.06 Å, and one Se atom has moved 0.9 Å away from it. At a charge of −1, with one unpaired electron and 64% of the atoms' spin on one C, it has 1 Se at 1.89 Å and 2 Zn at 1.93 Å, and one Se atom has moved 1.1 Å away from it.", "The defect's own relaxation in DD-RSH-CAM gained 0.03 eV at +4, 0.03 eV at +3, 0.05 eV at +2, 0.04 eV at +1, 0.03 eV at 0, 0.02 eV at −1 and 0.04 eV at −2.", "At a charge of +1 the defect can capture an electron from the conduction-band bottom, which frees 1.82 eV. The atoms then move, by 6.6 amu^½ Å in mass-weighted distance, and give 0.61 eV to phonons, so the emission peaks at 1.21 eV. Of that relaxation, 0.11 eV is the correction for the cell's size, mostly for the ions' polarisation beyond it. The motion and its forces are only those within the cell. By the forces that set off that motion, the phonons' mean energy is 49 meV. That makes the band 0.41 eV wide at half its height in the cold, and 0.47 eV at 300 K. The two states' parabolas cross 0.59 eV up, which is the classical barrier to capture without light. Any error in DD-RSH-CAM's gap passes into these energies. Stiff modes rule the phonons' mean energy, and far softer ones the atoms' motion, so that Huang–Rhys factor can't be trusted. This hybrid's light, as it's calculated here, wasn't checked against measurement.", "The search can miss holes that are trapped on separate anions, and the hybrid was given a further start for them only where its notes say so, on one choice of atoms. So a state with several holes may lie lower than any here, by some tenths of an eV or more, which would move or add levels on the valence band's side.", "At a charge of −2 it has in effect taken one Se's site in the first supercell, so the atom without a site is the host's."]}, "run_times": ["HSE06 single point, with a search for lower states, in our DFT code (54 atoms): 12 s on one H200.", "HSE06 relaxation, with a search for lower states, in our DFT code (54 atoms): 9 s on one H200.", "HSE06 band edges of the host in our DFT code (2 atoms): 9 s on 16 vCPUs (Intel Xeon).", "HSE06 relaxation, with a search for lower states, in our DFT code, 9 runs (55 atoms): 379 to 1,643 s each on 8 vCPUs (AMD EPYC, Intel Xeon).", "DD-RSH-CAM single point, with a search for lower states, in our DFT code (54 atoms): 18 s on one H200.", "DD-RSH-CAM relaxation, with a search for lower states, in our DFT code (54 atoms): 12 s on one H200.", "DD-RSH-CAM band edges of the host in our DFT code (2 atoms): 11 s on 16 vCPUs (Intel Xeon).", "DD-RSH-CAM relaxation, with a search for lower states, in our DFT code, 9 runs (55 atoms): 610 to 11,222 s each on 8 vCPUs (AMD EPYC, Intel Xeon).", "HSE06 single point, with a search for lower states, in our DFT code (55 atoms): 365 s on 8 vCPUs (AMD EPYC).", "DD-RSH-CAM single point, with a search for lower states, in our DFT code (55 atoms): 446 s on 8 vCPUs (AMD EPYC).", "HSE06 single point of a reference in our DFT code (4 atoms): 16 s on 8 vCPUs (AMD EPYC).", "r²SCAN single point, with a search for lower states, in our DFT code, 5 runs (54 to 55 atoms): 38 to 317 s each on 8 vCPUs (AMD EPYC, Intel Xeon).", "r²SCAN single point of a reference in our DFT code (4 atoms): 5 s on 8 vCPUs (AMD EPYC).", "G₀W₀ of the host in our DFT code (2 atoms): 6 s on 16 vCPUs (AMD EPYC).", "G₀W₀ of a doped supercell in our DFT code (55 atoms): 256 s on 16 vCPUs (Intel Xeon)."]}